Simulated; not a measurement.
{"material": "VSb₂ on 3C-SiC(001)", "family": "contacts to silicon carbide", "design": {"semiconductor": "3C-SiC", "face": "(001)", "contact": "VSb2"}, "name": "VSb₂ on 3C-SiC(001)", "semiconductor": "3C-SiC", "semiconductor_face": "(001)", "contact": "VSb2", "contact_structure": "relaxed from COD 8100157", "contact_space_group": "I4/mcm", "spin": "none, so any magnetic order is left out", "terminating_element": null, "segregated_element": null, "method": "Periodic cells of alternating semiconductor and contact, each with two interfaces and its own orientation of the contact, which takes the strain. The learned potential PET-MAD chose each cell's endings and arrangement. Our DFT code then relaxed all but the semiconductor's middle in r²SCAN (PAW, 480 eV). A barrier joins r²SCAN's Fermi level to the bulk's HSE06 band edges through the electrostatic potential in that middle, with spin–orbit coupling in the valence edge. It and the interface energy are means of the cell's two interfaces. The interface energy is against the bulk semiconductor and the strained contact, whose strain energy is the learned potential's, at the chemical potentials given, which are in the middle of any range that is left free, and against the pure element for any added atoms. That with no reservoir has each cell at the potentials that favour it least, of those that the two crystals allow. A relaxation has settled once its forces are under 0.12 eV/Å and the next step promises under 0.03 eV, or once they are under 0.35 eV/Å and two steps have gained under 0.03 eV.", "check_against_measurements": {"summary": "This method failed its comparison with measurements on such contacts. Against 8 published barriers of cleanly laid or reacted contacts on bare 6H-SiC, it was 0.39 eV off (root mean square), and 0.18 eV too high on average. Seven more, on oxygen-covered 3C-SiC, were 0.71 eV too low. Over all 15, the difference between two contacts was 0.51 eV off, which is worse than the 0.41 eV of predicting none, and had the right sign in only 12 of 23 pairs that differ by 0.2 eV or more. Most compounds, and interface energies, are unchecked. The calculated gaps are 0.11 to 0.14 eV under the measured ones in Hara's thesis (Kyoto University). So these values are this method's, and aren't known to be a real contact's.", "properties": {}}, "notes": ["with one cell, the barrier is that of the arrangement found, and another search could give a different one", "every interface is clean and at 0 K; the search lets the outer 3 to 4 Å of each crystal mix, which for a reactive metal can take up most or all of the contact, as that may be only 11 Å thick", "the search is short and can miss the lowest arrangement, and the barriers have no image lowering or band bending", "the k-mesh is shifted to leave out the zone's centre, so states at a band's very edge aren't sampled; a negative barrier means that the Fermi level lies in the band, and its size is rough", "VASP supplied the band edges' small steps from the k-mesh to the true extrema, and the spin–orbit shift"], "electron_barrier_eV": 0.59, "hole_barrier_eV": 1.63, "hse06_band_gap_eV": 2.22, "interface_energy_J_per_m2": 1.49, "interface_energy_with_no_reservoir_J_per_m2": 1.87, "values_are": "means over the cells", "cells_without_a_result": 0, "barrier_standard_error_eV": 0.27, "barrier_standard_error_is": "from the 0.27 eV by which such a contact's cells usually scatter", "chemical_potentials_against_the_elements_eV": {"Si": -0.36, "C": -0.36, "V": -0.09, "Sb": -0.04}, "cells": [{"contact_face": "(110)", "contact_strains_percent": [4.1, -6.3], "area_angstrom2": 75.8, "formula": "C80Sb40Si88V12", "electron_barrier_eV": 0.59, "hole_barrier_eV": 1.63, "interface_energy_J_per_m2": 1.49, "k_mesh": [4, 4, 1], "largest_force_eV_per_angstrom": 0.116, "relaxation_settled": true, "thickest_mixed_layer_angstrom": 0.0, "contact_atoms": 52, "contact_atoms_over_3.6_angstrom_from_the_semiconductors": 42, "structure_from_the_learned_potential": {"lattice_angstrom": [[-6.157, 6.157, 0.0], [-3.079, -9.236, 0.0], [0.106, -0.078, 42.768]], "species": ["Sb", "Sb", "Sb", "Sb", "Sb", "Sb", "Sb", "Sb", "Sb", "Sb", "Sb", "Sb", "Sb", "Sb", "Si", "Si", "Si", "Si", "Si", "Si", "Si", "Si", "C", "C", "C", "C", "C", "C", "C", "C", "Si", "Si", "Si", "Si", "Si", "Si", "Si", "Si", "C", "C", "C", "C", "C", "C", "C", "C", "Si", "Si", "Si", "Si", "Si", "Si", "Si", "Si", "C", "C", "C", "C", "C", "C", "C", "C", "Si", "Si", "Si", "Si", "Si", "Si", "Si", "Si", "C", "C", "C", "C", "C", "C", "C", "C", "Si", "Si", "Si", "Si", "Si", "Si", "Si", "Si", "C", "C", "C", "C", "C", "C", "C", "C", "Si", "Si", "Si", "Si", "Si", "Si", "Si", "Si", "C", "C", "C", "C", "C", "C", "C", "C", "Si", "Si", "Si", "Si", "Si", "Si", "Si", "Si", "C", "C", "C", "C", "C", "C", "C", "C", "Si", "Si", "Si", "Si", "Si", "Si", "Si", "Si", "C", "C", "C", "C", "C", "C", "C", "C", "Si", "Si", "Si", "Si", "Si", "Si", "Si", "Si", "C", "C", "C", "C", "C", "C", "C", "C", "Si", "Si", "Si", "Si", "Si", "Si", "Si", "Si", "C", "C", "C", "C", "C", "C", "C", "C", "Si", "Si", "Si", "Si", "Si", "Si", "Si", "Si", "Sb", "Sb", "Sb", "Sb", "Sb", "Sb", "Sb", "Sb", "Sb", "Sb", "Sb", "V", "V", "V", "V", "V", "V", "Sb", "Sb", "Sb", "Sb", "Sb", "Sb", "Sb", "Sb", "Sb", "Sb", "Sb", "Sb", "Sb", "Sb", "Sb", "V", "V", "V", "V", "V", "V"], "cartesian_positions_angstrom": [[-8.142, -4.011, -17.376], [-3.013, -5.037, -17.375], [-4.045, 0.092, -17.386], [-5.026, -3.001, -16.033], [-6.132, -6.017, -16.027], [-4.061, -8.181, -16.055], [-2.004, -1.944, -16.051], [-7.163, -0.901, -16.042], [-6.048, 2.101, -16.01], [-5.823, 4.603, -12.318], [-3.393, -1.462, -12.304], [-3.421, 1.564, -12.31], [-2.762, -7.759, -12.306], [-3.072, -4.613, -12.265], [-1.515, -1.529, -10.438], [-1.559, 1.541, -10.44], [-4.884, -4.615, -10.328], [-7.43, 1.542, -10.323], [-7.329, -4.618, -10.299], [-4.991, 1.544, -10.292], [-4.967, -1.529, -10.264], [-7.35, -1.539, -10.265], [-1.538, 0.006, -9.334], [-1.528, -3.043, -9.294], [-4.629, -6.183, -9.296], [-4.616, 3.082, -9.244], [-4.639, -3.08, -9.24], [-7.676, 0.008, -9.235], [-7.649, -3.084, -9.232], [-4.664, 0.012, -9.226], [-9.223, -3.069, -8.208], [-3.078, -3.072, -8.209], [-3.088, -0.004, -8.208], [-3.08, -6.154, -8.207], [-6.155, 3.126, -8.164], [-3.077, 3.037, -8.165], [-6.146, -3.088, -8.104], [-6.167, 0.014, -8.102], [-3.078, -4.613, -7.11], [-3.081, -7.691, -7.109], [-3.076, -1.538, -7.107], [-6.162, 4.649, -7.085], [-3.073, 1.513, -7.085], [-6.15, -4.648, -7.069], [-6.163, 1.574, -7.069], [-6.158, -1.538, -7.044], [-1.544, -1.529, -5.996], [-1.533, 1.534, -5.996], [-4.607, -4.625, -5.99], [-1.549, -4.606, -5.989], [-4.615, 1.542, -5.986], [-4.619, 4.618, -5.986], [-4.607, -1.538, -5.983], [-7.708, -1.538, -5.983], [-4.614, -3.082, -4.903], [-4.616, 0.002, -4.9], [-4.618, 3.08, -4.9], [-7.701, 0.006, -4.903], [-1.543, -3.069, -4.904], [-1.54, 0.002, -4.902], [-4.614, -6.162, -4.904], [-7.699, -3.078, -4.9], [-3.079, -6.157, -3.81], [-3.079, -3.079, -3.81], [-3.079, 0.0, -3.81], [-6.157, -3.079, -3.81], [-6.157, 0.0, -3.81], [-6.157, 3.079, -3.81], [0.0, 0.0, -3.81], [-6.157, -6.157, -3.81], [-3.079, -4.618, -2.721], [-3.079, -1.539, -2.721], [-3.079, 1.539, -2.721], [-6.157, -1.539, -2.721], [-6.157, 1.539, -2.721], [-6.157, 4.618, -2.721], [-3.079, -7.696, -2.721], [-6.157, -4.618, -2.721], [-7.696, -1.539, -1.633], [-1.539, -4.618, -1.633], [-1.539, -1.539, -1.633], [-4.618, -4.618, -1.633], [-4.618, -1.539, -1.633], [-4.618, 1.539, -1.633], [-7.696, -4.618, -1.633], [-1.539, 1.539, -1.633], [-7.696, 0.0, -0.544], [-1.539, -3.079, -0.544], [-1.539, 0.0, -0.544], [-4.618, -3.079, -0.544], [-4.618, 0.0, -0.544], [-4.618, 3.079, -0.544], [-7.696, -3.079, -0.544], [-4.618, -6.157, -0.544], [-6.157, -3.079, 0.544], [-6.157, 0.0, 0.544], [-6.157, 3.079, 0.544], [-3.079, -6.157, 0.544], [-3.079, -3.079, 0.544], [-3.079, 0.0, 0.544], [-6.157, -6.157, 0.544], [0.0, 0.0, 0.544], [-6.157, -1.539, 1.633], [-6.157, 1.539, 1.633], [-6.157, 4.618, 1.633], [-3.079, -4.618, 1.633], [-3.079, -1.539, 1.633], [-3.079, 1.539, 1.633], [-6.157, -4.618, 1.633], [-3.079, -7.696, 1.633], [-4.618, -4.618, 2.721], [-4.618, -1.539, 2.721], [-4.618, 1.539, 2.721], [-7.696, -1.539, 2.721], [-1.539, -4.618, 2.721], [-1.539, -1.539, 2.721], [-1.539, 1.539, 2.721], [-7.696, -4.618, 2.721], [-4.618, -3.079, 3.81], [-4.618, 0.0, 3.81], [-4.618, 3.079, 3.81], [-7.696, 0.0, 3.81], [-1.539, -3.079, 3.81], [-1.539, 0.0, 3.81], [-4.618, -6.157, 3.81], [-7.696, -3.079, 3.81], [-3.079, -6.158, 4.9], [-3.078, -3.081, 4.896], [-3.078, -0.005, 4.899], [-6.157, -3.081, 4.896], [-6.156, -0.003, 4.9], [-6.156, 3.077, 4.896], [-0.001, -0.005, 4.896], [-3.078, 3.08, 4.9], [-6.156, 1.54, 5.989], [-3.08, -7.704, 5.987], [-3.078, 1.537, 5.988], [-6.157, 4.614, 5.989], [-6.15, -1.548, 5.991], [-6.163, -4.614, 5.993], [-3.071, -1.547, 5.993], [-3.084, -4.615, 5.992], [-1.54, -4.609, 7.072], [-7.695, -1.556, 7.07], [-1.539, 1.534, 7.075], [-4.616, 1.54, 7.076], [-4.607, -1.554, 7.081], [-4.626, -4.611, 7.082], [-1.53, -1.548, 7.086], [-4.625, 4.618, 7.084], [-7.695, -0.005, 8.129], [-4.586, -0.009, 8.157], [-4.648, -6.156, 8.159], [-1.51, -0.007, 8.174], [-4.646, 3.081, 8.175], [-1.538, -3.08, 8.194], [-7.695, -3.086, 8.194], [-4.616, -3.082, 8.198], [-3.086, -6.153, 9.194], [-6.147, -0.015, 9.193], [-3.033, -0.005, 9.253], [-3.122, 3.073, 9.255], [-3.073, -3.084, 9.295], [-9.227, -3.072, 9.298], [-6.158, -3.083, 9.295], [-6.164, 3.063, 9.298], [-3.084, -7.656, 10.321], [-3.081, -4.645, 10.326], [-6.151, 1.488, 10.319], [-6.158, -1.522, 10.327], [-3.079, 1.533, 10.332], [-3.044, -1.534, 10.379], [-6.191, -4.632, 10.38], [-6.157, 4.614, 10.422], [-7.692, 1.186, 11.359], [-7.701, -1.196, 11.365], [-4.619, -7.334, 11.385], [-4.615, 1.164, 11.382], [-4.619, -4.892, 11.405], [-4.616, -1.277, 11.404], [-1.536, -1.522, 11.522], [-4.621, 4.587, 11.527], [-4.616, -3.082, 13.329], [-1.471, -3.39, 13.39], [-1.573, 0.32, 13.4], [-4.592, 2.738, 13.406], [-7.771, -2.778, 13.404], [-7.065, -0.98, 17.358], [-3.913, -8.217, 17.378], [-6.025, -6.106, 17.366], [-4.934, -3.088, 17.392], [-1.916, -1.996, 17.364], [-5.973, 2.04, 17.379], [-3.431, -2.564, 19.764], [-2.404, -7.692, 19.766], [-4.454, 2.57, 19.759], [-5.484, -4.613, 19.772], [-1.379, -0.504, 19.76], [-6.513, 0.52, 19.761], [-2.922, -5.133, 18.703], [-8.042, -4.095, 18.702], [-5.991, -2.041, 20.575], [-4.965, -7.174, 20.576], [-0.859, -3.068, 20.573], [-3.95, 0.003, 18.694], [-3.891, -4.143, 22.046], [-2.865, -9.274, 22.045], [-4.919, 0.99, 22.043], [-7.065, -5.077, 22.048], [-2.963, -0.972, 22.042], [-1.934, -6.104, 22.049], [-4.971, -7.175, 23.523], [-0.862, -3.075, 23.518], [-5.995, -2.044, 23.524], [-5.476, -4.608, 24.335], [-1.379, -0.514, 24.325], [-6.505, 0.52, 24.333], [-4.462, 2.571, 24.338], [-3.43, -2.558, 24.335], [-2.41, -7.692, 24.34]]}, "structure_relaxed_in_r2scan": {"lattice_angstrom": [[-6.157, 6.157, 0.0], [-3.079, -9.236, 0.0], [0.104, -0.093, 42.786]], "species": ["Sb", "Sb", "Sb", "Sb", "Sb", "Sb", "Sb", "Sb", "Sb", "Sb", "Sb", "Sb", "Sb", "Sb", "Si", "Si", "Si", "Si", "Si", "Si", "Si", "Si", "C", "C", "C", "C", "C", "C", "C", "C", "Si", "Si", "Si", "Si", "Si", "Si", "Si", "Si", "C", "C", "C", "C", "C", "C", "C", "C", "Si", "Si", "Si", "Si", "Si", "Si", "Si", "Si", "C", "C", "C", "C", "C", "C", "C", "C", "Si", "Si", "Si", "Si", "Si", "Si", "Si", "Si", "C", "C", "C", "C", "C", "C", "C", "C", "Si", "Si", "Si", "Si", "Si", "Si", "Si", "Si", "C", "C", "C", "C", "C", "C", "C", "C", "Si", "Si", "Si", "Si", "Si", "Si", "Si", "Si", "C", "C", "C", "C", "C", "C", "C", "C", "Si", "Si", "Si", "Si", "Si", "Si", "Si", "Si", "C", "C", "C", "C", "C", "C", "C", "C", "Si", "Si", "Si", "Si", "Si", "Si", "Si", "Si", "C", "C", "C", "C", "C", "C", "C", "C", "Si", "Si", "Si", "Si", "Si", "Si", "Si", "Si", "C", "C", "C", "C", "C", "C", "C", "C", "Si", "Si", "Si", "Si", "Si", "Si", "Si", "Si", "C", "C", "C", "C", "C", "C", "C", "C", "Si", "Si", "Si", "Si", "Si", "Si", "Si", "Si", "Sb", "Sb", "Sb", "Sb", "Sb", "Sb", "Sb", "Sb", "Sb", "Sb", "Sb", "V", "V", "V", "V", "V", "V", "Sb", "Sb", "Sb", "Sb", "Sb", "Sb", "Sb", "Sb", "Sb", "Sb", "Sb", "Sb", "Sb", "Sb", "Sb", "V", "V", "V", "V", "V", "V"], "cartesian_positions_angstrom": [[-8.159, -4.0, -17.324], [-3.018, -5.027, -17.333], [-4.029, 0.104, -17.321], [-5.058, -3.029, -16.042], [-6.107, -5.98, -16.049], [-4.056, -8.172, -16.052], [-1.999, -1.92, -16.054], [-7.15, -0.877, -16.045], [-6.079, 2.075, -16.034], [-5.782, 4.623, -12.314], [-3.41, -1.479, -12.278], [-3.45, 1.531, -12.308], [-2.75, -7.76, -12.275], [-3.075, -4.616, -12.271], [-1.521, -1.543, -10.444], [-1.556, 1.542, -10.439], [-4.882, -4.616, -10.312], [-7.431, 1.538, -10.311], [-7.323, -4.614, -10.297], [-4.991, 1.535, -10.294], [-4.968, -1.535, -10.252], [-7.346, -1.543, -10.252], [-1.539, -0.001, -9.338], [-1.531, -3.047, -9.289], [-4.626, -6.187, -9.287], [-4.618, 3.079, -9.248], [-4.634, -3.084, -9.226], [-7.678, 0.006, -9.225], [-7.647, -3.091, -9.22], [-4.665, 0.012, -9.219], [-9.225, -3.073, -8.211], [-3.076, -3.075, -8.202], [-3.087, -0.007, -8.21], [-3.079, -6.16, -8.202], [-6.154, 3.128, -8.167], [-3.081, 3.03, -8.167], [-6.146, -3.091, -8.099], [-6.167, 0.013, -8.098], [-3.079, -4.618, -7.102], [-3.082, -7.698, -7.101], [-3.076, -1.538, -7.1], [-6.161, 4.645, -7.081], [-3.073, 1.512, -7.081], [-6.152, -4.652, -7.064], [-6.161, 1.574, -7.064], [-6.157, -1.539, -7.035], [-1.543, -1.531, -5.998], [-1.534, 1.531, -5.997], [-4.608, -4.627, -5.991], [-1.549, -4.607, -5.992], [-4.614, 1.541, -5.987], [-4.62, 4.616, -5.987], [-4.605, -1.538, -5.983], [-7.709, -1.54, -5.984], [-4.613, -3.083, -4.9], [-4.616, 0.002, -4.896], [-4.618, 3.079, -4.896], [-7.701, 0.005, -4.901], [-1.544, -3.071, -4.901], [-1.539, -0.0, -4.899], [-4.613, -6.164, -4.901], [-7.699, -3.08, -4.897], [-3.079, -6.157, -3.81], [-3.079, -3.079, -3.81], [-3.079, 0.0, -3.81], [-6.157, -3.079, -3.81], [-6.157, 0.0, -3.81], [-6.157, 3.079, -3.81], [0.0, 0.0, -3.81], [-6.157, -6.157, -3.81], [-3.079, -4.618, -2.721], [-3.079, -1.539, -2.721], [-3.079, 1.539, -2.721], [-6.157, -1.539, -2.721], [-6.157, 1.539, -2.721], [-6.157, 4.618, -2.721], [-3.079, -7.696, -2.721], [-6.157, -4.618, -2.721], [-7.696, -1.539, -1.633], [-1.539, -4.618, -1.633], [-1.539, -1.539, -1.633], [-4.618, -4.618, -1.633], [-4.618, -1.539, -1.633], [-4.618, 1.539, -1.633], [-7.696, -4.618, -1.633], [-1.539, 1.539, -1.633], [-7.696, 0.0, -0.544], [-1.539, -3.079, -0.544], [-1.539, 0.0, -0.544], [-4.618, -3.079, -0.544], [-4.618, 0.0, -0.544], [-4.618, 3.079, -0.544], [-7.696, -3.079, -0.544], [-4.618, -6.157, -0.544], [-6.157, -3.079, 0.544], [-6.157, 0.0, 0.544], [-6.157, 3.079, 0.544], [-3.079, -6.157, 0.544], [-3.079, -3.079, 0.544], [-3.079, 0.0, 0.544], [-6.157, -6.157, 0.544], [0.0, 0.0, 0.544], [-6.157, -1.539, 1.633], [-6.157, 1.539, 1.633], [-6.157, 4.618, 1.633], [-3.079, -4.618, 1.633], [-3.079, -1.539, 1.633], [-3.079, 1.539, 1.633], [-6.157, -4.618, 1.633], [-3.079, -7.696, 1.633], [-4.618, -4.618, 2.721], [-4.618, -1.539, 2.721], [-4.618, 1.539, 2.721], [-7.696, -1.539, 2.721], [-1.539, -4.618, 2.721], [-1.539, -1.539, 2.721], [-1.539, 1.539, 2.721], [-7.696, -4.618, 2.721], [-4.618, -3.079, 3.81], [-4.618, 0.0, 3.81], [-4.618, 3.079, 3.81], [-7.696, 0.0, 3.81], [-1.539, -3.079, 3.81], [-1.539, 0.0, 3.81], [-4.618, -6.157, 3.81], [-7.696, -3.079, 3.81], [-3.079, -6.156, 4.902], [-3.078, -3.079, 4.899], [-3.079, -0.004, 4.901], [-6.158, -3.08, 4.898], [-6.157, -0.002, 4.902], [-6.155, 3.079, 4.899], [-0.002, -0.002, 4.899], [-3.079, 3.08, 4.902], [-6.156, 1.541, 5.987], [-3.08, -7.7, 5.986], [-3.078, 1.538, 5.986], [-6.156, 4.616, 5.988], [-6.152, -1.546, 5.99], [-6.165, -4.614, 5.991], [-3.071, -1.546, 5.991], [-3.085, -4.613, 5.991], [-1.54, -4.607, 7.073], [-7.698, -1.553, 7.072], [-1.541, 1.536, 7.077], [-4.616, 1.54, 7.076], [-4.608, -1.551, 7.081], [-4.629, -4.608, 7.082], [-1.531, -1.546, 7.086], [-4.626, 4.621, 7.087], [-7.697, -0.002, 8.125], [-4.585, -0.008, 8.154], [-4.652, -6.153, 8.155], [-1.514, -0.006, 8.169], [-4.645, 3.081, 8.169], [-1.54, -3.077, 8.189], [-7.698, -3.082, 8.189], [-4.618, -3.079, 8.193], [-3.091, -6.148, 9.189], [-6.146, -0.013, 9.189], [-3.031, -0.0, 9.256], [-3.128, 3.076, 9.257], [-3.076, -3.08, 9.291], [-9.231, -3.07, 9.296], [-6.161, -3.081, 9.291], [-6.164, 3.066, 9.296], [-3.091, -7.651, 10.311], [-3.082, -4.639, 10.317], [-6.147, 1.489, 10.309], [-6.156, -1.524, 10.316], [-3.08, 1.538, 10.336], [-3.053, -1.536, 10.375], [-6.185, -4.625, 10.377], [-6.16, 4.616, 10.417], [-7.69, 1.186, 11.346], [-7.704, -1.193, 11.348], [-4.617, -7.332, 11.387], [-4.622, 1.171, 11.386], [-4.613, -4.886, 11.402], [-4.625, -1.275, 11.401], [-1.544, -1.531, 11.521], [-4.619, 4.604, 11.52], [-4.618, -3.079, 13.354], [-1.451, -3.412, 13.369], [-1.555, 0.326, 13.385], [-4.614, 2.748, 13.384], [-7.794, -2.757, 13.373], [-7.041, -0.958, 17.355], [-3.903, -8.231, 17.38], [-6.002, -6.074, 17.365], [-4.95, -3.113, 17.383], [-1.917, -1.987, 17.364], [-5.98, 2.01, 17.376], [-3.423, -2.558, 19.77], [-2.393, -7.688, 19.77], [-4.448, 2.572, 19.764], [-5.485, -4.605, 19.799], [-1.38, -0.503, 19.79], [-6.512, 0.522, 19.792], [-2.924, -5.131, 18.653], [-8.059, -4.109, 18.645], [-5.988, -2.039, 20.588], [-4.962, -7.172, 20.583], [-0.858, -3.068, 20.582], [-3.949, 0.0, 18.644], [-3.88, -4.148, 22.058], [-2.858, -9.281, 22.052], [-4.908, 0.983, 22.055], [-7.079, -5.07, 22.056], [-2.974, -0.965, 22.053], [-1.946, -6.096, 22.058], [-4.972, -7.179, 23.526], [-0.862, -3.075, 23.526], [-5.995, -2.045, 23.527], [-5.48, -4.608, 24.314], [-1.378, -0.511, 24.306], [-6.5, 0.52, 24.318], [-4.453, 2.577, 24.352], [-3.425, -2.553, 24.346], [-2.406, -7.687, 24.347]]}}], "notes_on_the_results": {"notes": ["the search could add or remove atoms at the chemical potentials given, as if from a reservoir, and the interface energy includes what that gained; had the two crystals been their only source, with pure elements left over, the same cells would give 1.87 J/m², or less if those elements reacted in turn"]}, "run_times": ["structure search with the learned potential PET-MAD, 5 runs (104 to 220 atoms): 561 to 949 s each on 16 vCPUs (AMD EPYC, Intel Xeon).", "r²SCAN relaxation in our DFT code (220 atoms): 210 s on 16 vCPUs (Intel Xeon).", "r²SCAN single point in our DFT code (220 atoms): 1,706 s on 16 vCPUs (Intel Xeon)."]}